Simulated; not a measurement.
{"formula": "Y5CN4", "space_group": "R-3m", "property": "Bader charges", "method": {"name": "r²SCAN, with Bader's analysis of the density", "program": "our DFT code", "known_error": "In our tests on over 100 crystals, our DFT code's and VASP's mean charges of an element differed by 0.01 e in the median, and by about 0.3 e at most, in perchlorates, where our DFT code's match a calculation with all the electrons."}, "notes": ["Sites are numbered by element in the order of the structure's list, and are given only where an element's atoms differ by 0.05 e or more.", "A Bader charge is not an oxidation state: in a salt it's usually smaller, and in an alloy it also counts how the atoms share the space.", "Our own script averages the atoms' charges, and gives any maximum of the density on a bond between two like atoms of a non-metal or metalloid to those atoms.", "Electrons between the atoms, as in an electride, count as an atom's unless the density has a maximum there.", "The remaining notes are on the crystal's structure and ground state.", "r²SCAN can give a metal moments that are too large, or that the real one lacks, and can choose the wrong order."], "caution": "The crystal's structure or ground state is in some doubt; see the notes after the results.", "values": {"mean_charges_e": {"Y": 1.94, "C": -1.88, "N": -1.96}, "charges_of_unlike_sites_e": {"Y1": 1.97, "Y2": 1.9, "Y3": 1.97}, "mean_basin_volumes_Å3": {"Y": 13.2, "C": 18.9, "N": 16.4}}, "structure": {"cell": {"a": 3.475, "c": 43.175}, "sites": [["Y", "3a", 0, 0, 0], ["Y", "6c", 0, 0, 0.2026], ["Y", "6c", 0, 0, 0.3987], ["C", "3b", 0, 0, 0.5], ["N", "6c", 0, 0, 0.0979], ["N", "6c", 0, 0, 0.3007]], "relaxed_in": "r²SCAN", "starting_structure": "a calculated one from the Alexandria database"}, "ground_state": {"method": "r²SCAN", "program": "our DFT code", "energy_above_hull_meV_per_atom": 93, "magnetic_order": "antiferromagnetic", "kind_of_order_is_decided_in_this_method": false}, "notes_on_the_results": {"notes": ["The remaining notes are on the crystal's structure and ground state.", "The magnetic order is undecided, since the lowest states are too close to rank with confidence."]}, "run_times": {"this_property": ["Our DFT code, r²SCAN single point with Bader charges (20 atoms, 800 k-points, spin-polarised): 1.7 min on 16 vCPUs (AMD EPYC)."]}}